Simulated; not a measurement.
{"formula": "Co6Ni5Rh", "space_group": "Cmmm", "property": "magnetic ground state among collinear orders", "method": {"name": "r²SCAN", "program": "dft", "known_error": "On metals of V to Ni other than oxides and halides in our tests, it told rightly whether a magnet has a net moment or is an antiferromagnet in 82 of 96, made strong magnets' net moments 14% too large on average, and gave moments to 13 of 22 that have no magnetic order. Its competing phases and elements may have used any of our builds. Put on one zero, their energies agreed within 0.13 meV per atom in nine of ten, but about one magnetic run in fifty ended in another state."}, "notes": ["The moments are spins alone, and a site's is that within a sphere whose radius is about 0.4 of its atom's shortest bond.", "A label such as Co1 counts that element's sites, in the structure's order.", "Moments that are too large can reverse the polarisation's sign, as they do in iron.", "r²SCAN puts the magnetic metals Cr, Fe and Co too low in energy beside many of their compounds, so one that has been made can seem unstable, most of all where that element is among its competing phases.", "In our tests r²SCAN made most magnetic metals' net moments too large, a few by over half. A weak moment can be several times too large, and even a large one may not be real."], "caution": "Some of these results are doubtful; see the notes after them.", "structure": {"cell": {"a": 3.545, "b": 10.292, "c": 7.229}, "sites": [["Co", "4k", 0, 0, 0.2449], ["Co", "8n", 0, 0.3313, 0.2466], ["Ni", "2b", 0.5, 0, 0], ["Ni", "4i", 0, 0.1667, 0], ["Ni", "4j", 0, 0.1717, 0.5], ["Rh", "2c", 0.5, 0, 0.5]], "relaxed_in": "r²SCAN", "starting_structure": "a calculated one from the Alexandria database"}, "values": {"magnetic_order": "ferromagnetic", "kind_of_order_is_decided_in_this_method": true, "net_moment_μB_per_formula_unit": 15.82, "magnetisation_T": 1.4, "site_moments_μB": {"Co1": 2.03, "Co2": 2.04, "Ni1": 0.81, "Ni2": 0.79, "Ni3": 0.79, "Rh": 0.81}, "spin_polarisation_at_fermi_level_percent": -62, "list_of_orders": [{"order": "parallel spins", "energy_meV_per_magnetic_atom": 0}, {"order": "spins opposed in none of the Co2–Co2 pairs at 2.44 Å and half of the Co2–Ni1 pairs at 2.48 Å (0.2 μB on only 1/5 of the Ni and no moment on Rh)", "energy_meV_per_magnetic_atom": 124}, {"order": "spins opposed in all of the Ni3–Ni3 pairs at 2.40 Å, all of the Co2–Co2 pairs at 2.44 Å, all of the Co2–Ni2 pairs at 2.46 Å, none of the Co1–Ni2 pairs at 2.46 Å and none of the Co2–Ni1 pairs at 2.48 Å (0.4 to 0.8 μB on Ni)", "energy_meV_per_magnetic_atom": 130}]}, "ground_state": {"method": "r²SCAN", "program": "dft", "energy_above_hull_meV_per_atom": 22}, "notes_on_the_results": {"notes": ["By their coarse meshes of k-points, the list's energies can be several meV off.", "The polarisation is averaged over about 0.1 eV, and is negative since it favours the minority spin.", "This is the lowest state found from 51 collinear starts. The list's distances and energies, per Co or Ni atom, are from rougher runs with fewer k-points, on the structure relaxed from parallel spins. With the two compared states relaxed and with the full k-points, the best other state (spins opposed in all of the Ni3–Ni3 pairs at 2.40 Å, all of Co2–Co2 at 2.44 Å, all of Co2–Ni2 at 2.46 Å, none of Co1–Ni2 at 2.46 Å and none of Co2–Ni1 at 2.48 Å) lies 113 meV per Co or Ni atom higher. The list leaves out further states, from +159 up.", "The ground state leaves out spin–orbit coupling, which is strong on Rh, and can change or remove the moments, and with them the order and any gap."]}}